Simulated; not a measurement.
{"formula": "KMgCrBr6", "space_group": "P-31c", "property": "refractive index and optical absorption", "method": {"name": "r²SCAN+U+rVV10 by independent particles, moved to HSE06's gap, without excitons, local fields, phonons or spin–orbit coupling", "program": "dft", "known_error": "We have no test on magnets, and in our tests on 54 other crystals with direct gaps over 1.2 eV, it missed the refractive index measured below the gap by 3% on average."}, "notes": ["In a magnet one shift for all transitions is crude, and those within an ion's own shell, which colour many such crystals, are missing.", "The onsets share the error of HSE06's gap. In our tests on 44 magnetic insulators of 3d metals, HSE06 missed the measured gap, mostly an edge of absorption, by 0.7 eV on average, and was usually too wide.", "Coordinates of k are in the reciprocal axes of the conventional cell.", "The remaining notes are on the crystal's structure and ground state.", "In our tests on five chlorides and bromides, the gap in r²SCAN with a U was up to 1.5 eV too narrow.", "r²SCAN+U+rVV10 can choose the wrong magnetic order, or give one to a crystal that really has none."], "caution": "The crystal's structure or ground state is in some doubt; see the notes after the results.", "values": {"refractive_index_at_long_wavelengths": 1.86, "electronic_permittivity": 3.45, "refractive_index_at_589_nm": 1.93, "refractive_index_at_589_nm_by_polarisation": {"across c": 1.94, "along c": 1.89}, "birefringence_at_long_wavelengths": 0.035, "birefringence_at_589_nm": 0.048, "abbe_number": 15, "onset_of_direct_absorption_at_1_per_μm_eV": 3.31, "onset_above_band_gap_eV": 0.03, "onset_of_direct_absorption_at_10_per_μm_eV": 3.43, "direct_absorption_at_589_nm_per_μm": 0, "efficiency_of_an_ideal_solar_cell_0.5_μm_thick_by_direct_absorption_percent": 2.2}, "structure": {"cell": {"a": 6.697, "c": 14.14}, "sites": [["K", "2b", 0, 0, 0], ["Mg", "2c", "1/3", "2/3", 0.25], ["Cr", "2d", "2/3", "1/3", 0.25], ["Br", "12i", 0.0149, 0.3742, 0.6459]], "relaxed_in": "r²SCAN+U+rVV10 (U = 1 eV on Cr)", "starting_structure": "a calculated one from the Alexandria database"}, "ground_state": {"method": "r²SCAN+U+rVV10", "program": "dft", "energy_above_hull_meV_per_atom": 32, "magnetic_order": "ferromagnetic", "kind_of_order_is_decided_in_this_method": false}, "notes_on_the_results": {"notes": ["Every transition is moved up by 0.95 eV, which makes the least direct gap 3.30 eV, as in HSE06. The band gap in HSE06 is 3.28 eV, and without phonons nothing is absorbed between the two.", "The transition across r²SCAN+U+rVV10's least direct gap, at a point near k = (0.62, −0.24, 0.11), is weak: its Kane energy 2|p|²/m is 0.04 eV, as a mean over polarisations (0.03 across c and 0.06 along c). Several states lie at each end, and the Kane energy is summed over those at one end. The first transition at that point whose mean Kane energy is 1 eV or more lies 2.06 eV higher.", "The polarisations' onsets lie close together: their spread, from where one reaches 1 per μm to where all do, is 0.01 eV.", "Up to 10 eV, the mean ε₂, smoothed by 0.1 eV, has 7 peaks, of which the lowest in energy and the most prominent are 1.7 at 3.6 eV, 1.9 at 4.3 eV, 3.6 at 5.6 eV and 3.5 at 8.7 eV.", "The remaining notes are on the crystal's structure and ground state.", "The magnetic order is undecided, since the lowest states are too close to rank with confidence."]}, "run_times": {"this_property": ["HSE06 single point with band energies (18 atoms, 18 k-points, bands at 5 k-points, spin-polarised): 1.8 min on 16 vCPUs (Intel Xeon).", "r²SCAN+U+rVV10 single point with independent-particle optics (18 atoms, 75 k-points, 184 bands, k·p interpolation between the k-points, spin-polarised): 61 s on 16 vCPUs (Intel Xeon).", "r²SCAN+U+rVV10 single point with independent-particle optics (18 atoms, 75 k-points, 1 k-point for the optics, 45 empty bands, spin-polarised): 37 s on 16 vCPUs (Intel Xeon).", "Together these used 55 vCPU-minutes."]}}